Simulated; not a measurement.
{"material": "amorphous Sn₄₉Zn₂₆Al₁₈In₇ oxide", "nominal_atomic_percent": {"Al": 6.88, "In": 2.68, "O": 61.76, "Sn": 18.74, "Zn": 9.94}, "how_its_cells_were_made": "The learned potential PET-MAD-S 1.6 cooled 6 melts of about 101 atoms (starting temperature 3200 to 3900 K) at 70 to 86 K/ps, with its pressure corrected to DFT's, to 45% of their starting temperature, and then to 300 K in a few ps. VASP, in r²SCAN+rVV10 without spin, then relaxed each glass's atoms and volume at 0 K. Springs kept the hot anions from pairing. So fast a quench leaves more disorder than a real glass has, and the composition may really crystallise or unmix.", "cell": "Number 4 of 6. One cell's values scatter about the glass's.", "atoms_in_the_cell": {"Al": 7, "In": 3, "O": 63, "Sn": 19, "Zn": 10}, "structure": {"method": "A learned potential's quench, last relaxed in r²SCAN+rVV10 by our DFT code.", "cubic_cell_side_angstrom": 10.69, "positions_angstrom": {"Al": [[6.32, 7.5, 2.67], [7.83, 1.3, 4.35], [5.5, 10.49, 2.38], [8.66, 6.31, 8.31], [8.26, 3.51, 10.2], [5.37, 2.03, 0.13], [9.82, 5.83, 3.91]], "In": [[7.44, 6.46, 5.38], [9.91, 2.05, 1.84], [3.92, 5.31, 9.83]], "O": [[4.22, 9.3, 7.58], [3.33, 9.47, 10.15], [9.76, 2.53, 10.46], [5.72, 4.64, 9.26], [1.92, 1.09, 8.29], [3.82, 6.38, 7.62], [2.92, 4.94, 1.02], [4.17, 0.61, 3.19], [10.57, 2.99, 7.91], [2.47, 7.54, 2.13], [2.38, 3.83, 9.02], [7.13, 2.25, 10.53], [2.47, 4.53, 6.27], [5.36, 3.48, 1.26], [0.02, 7.91, 0.37], [4.78, 3.29, 7.05], [10.52, 6.09, 2.34], [9.46, 7.16, 5.05], [9.15, 10.58, 1.64], [4.74, 7.32, 10.08], [10.29, 6.02, 7.61], [3.74, 8.29, 4.83], [3.42, 1.85, 0.6], [5.26, 8.77, 2.15], [5.32, 5.98, 5.55], [9.21, 10.6, 9.57], [5.68, 5.93, 2.28], [5.72, 0.36, 0.75], [10.58, 8.82, 3.07], [2.05, 10.03, 2.16], [10.52, 4.44, 4.62], [6.87, 8.15, 4.27], [7.04, 6.68, 7.56], [1.14, 2.87, 1.71], [8.47, 4.47, 8.71], [7.44, 4.44, 6.24], [2.86, 5.44, 3.84], [6.91, 9.53, 9.36], [4.89, 1.38, 9.07], [3.87, 1.11, 6.32], [7.0, 10.67, 3.27], [7.97, 7.79, 1.93], [3.06, 2.91, 3.53], [9.07, 8.28, 7.52], [8.14, 2.44, 2.89], [8.11, 5.46, 3.58], [0.51, 1.19, 3.39], [6.43, 1.75, 5.3], [0.01, 5.28, 10.59], [1.35, 9.94, 5.31], [0.89, 0.48, 0.03], [1.46, 2.2, 5.75], [8.17, 4.64, 0.92], [2.21, 6.62, 9.81], [9.16, 2.19, 5.35], [6.59, 10.18, 6.7], [8.97, 10.53, 4.76], [7.69, 1.67, 7.84], [10.12, 0.27, 7.22], [5.55, 3.77, 3.84], [8.26, 6.96, 9.89], [1.52, 8.61, 7.69], [1.41, 7.12, 5.18]], "Sn": [[8.27, 10.09, 7.86], [2.8, 2.7, 7.29], [1.63, 3.86, 4.57], [3.34, 6.38, 5.61], [0.01, 0.82, 5.32], [5.77, 1.41, 7.16], [2.4, 1.34, 2.39], [1.37, 6.37, 0.94], [5.76, 5.03, 7.32], [3.16, 8.01, 8.71], [9.17, 6.45, 0.84], [1.91, 8.67, 3.8], [8.54, 9.26, 3.31], [0.08, 7.72, 6.62], [8.76, 3.2, 7.02], [0.22, 9.68, 1.2], [7.03, 4.1, 2.52], [4.17, 4.55, 2.59], [10.6, 1.24, 9.02]], "Zn": [[3.86, 8.32, 0.96], [6.52, 7.62, 9.48], [7.7, 0.32, 0.1], [2.77, 0.59, 9.97], [2.61, 10.26, 6.81], [2.0, 3.27, 0.12], [5.29, 9.03, 5.83], [5.12, 10.12, 9.42], [4.73, 2.02, 4.45], [0.51, 4.73, 8.77]]}}, "density": {"method": "The volume that VASP's r²SCAN+rVV10 gave after the learned potential's quench.", "known_error": "It was 4% from the measured density (root mean square) in 45 oxide glasses and dense films.", "g_per_cm3": 6.05}, "thermal_conductivity": {"method": "Calculated by the harmonic theory of Allen and Feldman, in r²SCAN+rVV10 without spin, by our plane-wave PAW DFT code. That relaxed the cell's atoms again at its volume, to 0.003 eV/Å, and found its force constants by perturbation theory, at 500 eV and Γ. They were interpolated to 4×4×4 wavevectors, with the long-ranged forces of the Born charges. A mode's diffusivity sums its couplings to the others by the heat flux, and we gave that sum's delta function a Gaussian's standard deviation of 1.1 meV, which is four spacings of the lower half of the modes. The modes have Bose–Einstein statistics, and the structure is frozen at every temperature. Anharmonicity, the long free paths of sound waves, any electrons' heat and a film's interfaces are left out.", "known_error": "It usually reads low, and it failed its check on films. For about 55 bulk oxide glasses at room temperature, it gave a median 0.8 of the measured value, and 0.65 to 1.1 for eight in ten. About a quarter of those were measured as diffusivities, which we multiplied by our own heat capacities. For 19 oxide and nitride films the median was 0.8 too, but that range was 0.5 to 1.6, and it predicted the changes between one laboratory's films no better than assuming none. In–Zn and In–Ga–Zn oxides read 0.45 to 0.75, and no oxide of Hf or Zr could be checked. Other temperatures are nearly unchecked, and the cold values can be much lower still, as Si₃N₄'s was at 100 K.", "at_300_k_w_per_m_k": 0.797, "along_x_y_and_z_at_300_k_w_per_m_k": [0.846, 0.763, 0.781], "by_temperature_w_per_m_k": {"100 K": 0.408, "150 K": 0.56, "200 K": 0.668, "250 K": 0.743, "300 K": 0.797, "400 K": 0.862, "500 K": 0.898, "600 K": 0.919}}, "dielectric_response": {"method": "Perturbation theory in r²SCAN+rVV10 by our DFT code, on a shifted 2×2×2 mesh, with the ions' part from the harmonic modes at Γ. One soft mode can dominate that part in a cell.", "known_error": "These weren't themselves checked against measurements. In 356 oxide cells both constants were a median 2% above those of a method in VASP, whose static constant erred by about 25% against measured oxides. That one was 1.6 to 1.8 times too high for five of nine films with much La or Zr, and only 0.4 to 0.6 of the four highest measured constants, those of Nb₂O₅, SrTa₂O₆, LaLuO₃ and a bismuth borate.", "electronic_dielectric_constant": 4.1, "static_dielectric_constant": 13.7, "mean_born_charges_e": {"Al": 2.92, "In": 3.26, "O": -2.05, "Sn": 4.05, "Zn": 2.21}}, "run_times": ["r²SCAN+rVV10 relaxation, perturbation theory with a field and Allen–Feldman sums in our DFT code (102 atoms): 668 s on 16 vCPUs (AMD EPYC)."]}